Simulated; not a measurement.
{"material": "LaRh₃ on AlAs(001)", "family": "metallic compounds on III–V and II–VI semiconductors", "design": {"semiconductor": "AlAs", "face": "(001)", "contact": "LaRh3"}, "name": "LaRh₃ on AlAs(001)", "semiconductor": "AlAs", "semiconductor_face": "(001)", "contact": "LaRh3", "contact_structure": "relaxed from COD 1539391", "contact_space_group": "R-3m", "spin": "none, so any magnetic order is left out", "terminating_element": null, "segregated_element": null, "method": "Periodic cells of alternating semiconductor and contact, each with two interfaces and its own orientation of the contact, which takes the strain. The learned potential PET-MAD chose each cell's endings and arrangement. Our DFT code then relaxed all but the semiconductor's middle in r²SCAN (PAW, 480 eV). A barrier joins r²SCAN's Fermi level to the bulk's HSE06 band edges through the electrostatic potential in that middle, with spin–orbit coupling in the valence edge. It and the interface energy are means of the cell's two interfaces. The interface energy is against the bulk semiconductor and the strained contact, whose strain energy is the learned potential's, at the chemical potentials given, which are in the middle of any range that is left free, and against the pure element for any added atoms. That with no reservoir has each cell at the potentials that favour it least, of those that the two crystals allow. A relaxation has settled once its forces are under 0.12 eV/Å and the next step promises under 0.03 eV, or once they are under 0.35 eV/Å and two steps have gained under 0.03 eV.", "check_against_measurements": {"summary": "This method failed its comparison with measurements on such contacts. Against 47 published barriers of cleanly laid contacts on III–V crystals, nearly all pure metals and two on an antimony-covered face, it was 0.30 eV off (root mean square), and 0.19 eV too low on average. The difference between two contacts on one crystal was 0.22 eV off, which is worse than the 0.17 eV of predicting none, though the difference between two semiconductors under one metal did beat that. These compounds, the ordered alloys and interface energies are unchecked. So these values are this method's, and aren't known to be a real contact's.", "properties": {}}, "notes": ["arsenic's chemical potential is against its layers as r²SCAN relaxed them, which lie much further apart than in grey arsenic", "every interface is clean and at 0 K; the search lets the outer 3 to 4 Å of each crystal mix, which for a reactive metal can take up most or all of the contact, as that may be only 11 Å thick", "the search is short and can miss the lowest arrangement, and the barriers have no image lowering or band bending", "the k-mesh is shifted to leave out the zone's centre, so states at a band's very edge aren't sampled; a negative barrier means that the Fermi level lies in the band, and its size is rough", "VASP supplied the band edges' small steps from the k-mesh to the true extrema, and the spin–orbit shift"], "caution": "Some of these results are doubtful; see the notes after them.", "electron_barrier_eV": 0.84, "hole_barrier_eV": 1.15, "hse06_band_gap_eV": 1.99, "interface_energy_J_per_m2": -0.28, "interface_energy_with_no_reservoir_J_per_m2": 0.83, "values_are": "means over the cells", "cells_without_a_result": 0, "barrier_standard_error_eV": 0.14, "barrier_standard_error_is": "from the 0.14 eV by which such a contact's cells usually scatter", "chemical_potentials_against_the_elements_eV": {"Al": -0.63, "As": -0.63, "La": -1.1, "Rh": -0.37}, "cells": [{"contact_face": "(10-11)", "contact_strains_percent": [6.7, -5.3], "area_angstrom2": 48.3, "formula": "Al24As27La12Rh23", "electron_barrier_eV": 0.84, "hole_barrier_eV": 1.15, "interface_energy_J_per_m2": -0.28, "k_mesh": [6, 4, 1], "largest_force_eV_per_angstrom": 0.09, "relaxation_settled": true, "thickest_mixed_layer_angstrom": 0.0, "contact_atoms": 35, "contact_atoms_over_3.6_angstrom_from_the_semiconductors": 24, "structure_from_the_learned_potential": {"lattice_angstrom": [[4.014, 4.014, 0.0], [-8.028, 4.014, 0.0], [4.152, 0.064, 38.795]], "species": ["Rh", "Rh", "Rh", "Rh", "Rh", "La", "La", "La", "As", "As", "As", "Al", "Al", "Al", "As", "As", "As", "Al", "Al", "Al", "As", "As", "As", "Al", "Al", "Al", "As", "As", "As", "Al", "Al", "Al", "As", "As", "As", "Al", "Al", "Al", "As", "As", "As", "Al", "Al", "Al", "As", "As", "As", "Al", "Al", "Al", "As", "As", "As", "Al", "Al", "Al", "As", "As", "As", "La", "La", "La", "Rh", "Rh", "Rh", "Rh", "Rh", "Rh", "La", "Rh", "La", "Rh", "La", "Rh", "Rh", "Rh", "Rh", "Rh", "Rh", "Rh", "La", "Rh", "La", "Rh", "La", "Rh"], "cartesian_positions_angstrom": [[-0.047, -0.03, -15.301], [-6.008, 6.051, -15.28], [-3.486, 5.487, -14.822], [-3.058, 2.824, -14.696], [-0.825, 5.07, -14.708], [1.923, 4.088, -13.241], [-5.996, 4.009, -13.077], [-2.001, 4.015, -12.413], [-4.054, 6.101, -11.517], [0.037, 1.936, -11.507], [-0.005, 6.029, -11.387], [-6.028, 6.031, -10.002], [-1.951, 1.912, -9.926], [-2.064, 6.104, -9.914], [-2.006, 4.008, -8.582], [-6.023, 4.066, -8.505], [2.008, 3.966, -8.498], [-0.017, 4.02, -7.11], [-4.0, 4.008, -7.115], [0.001, 0.0, -7.081], [-4.006, 6.01, -5.683], [-0.007, 2.015, -5.682], [-4.014, 2.009, -5.688], [-2.007, 2.007, -4.257], [-2.007, 6.021, -4.257], [2.007, 2.007, -4.257], [-2.007, 4.014, -2.838], [-6.021, 4.014, -2.838], [2.007, 4.014, -2.838], [0.0, 0.0, -1.419], [0.0, 4.014, -1.419], [-4.014, 4.014, -1.419], [0.0, 2.007, 0.0], [-4.014, 2.007, 0.0], [-4.014, 6.021, 0.0], [-2.007, 6.021, 1.419], [2.007, 2.007, 1.419], [-2.007, 2.007, 1.419], [-6.021, 4.014, 2.838], [2.007, 4.014, 2.838], [-2.007, 4.014, 2.838], [0.0, 4.014, 4.257], [-4.014, 4.014, 4.257], [0.0, 0.0, 4.257], [-4.022, 2.014, 5.684], [-4.016, 6.02, 5.689], [0.008, 2.0, 5.682], [-2.006, 2.011, 7.082], [-2.014, 6.036, 7.112], [-6.017, 6.001, 7.112], [1.96, 4.015, 8.498], [-1.952, 4.016, 8.506], [-6.026, 4.01, 8.585], [-3.929, 3.962, 9.915], [3.92, 4.071, 9.926], [0.013, 4.013, 10.001], [-4.005, 6.014, 11.388], [-0.067, 2.051, 11.504], [-3.93, 1.974, 11.516], [-6.019, 4.019, 12.424], [-2.003, 4.045, 13.089], [2.091, 3.946, 13.246], [-4.904, 5.273, 14.689], [-3.146, 7.064, 14.728], [-4.483, 2.62, 14.842], [0.094, 4.123, 15.284], [-1.964, 2.04, 15.31], [0.624, 1.546, 15.468], [-2.679, 4.851, 16.61], [-5.738, 3.935, 16.777], [2.839, 3.328, 17.182], [-0.572, 2.752, 17.457], [-3.606, 1.771, 17.807], [1.008, 1.145, 18.648], [-2.46, 6.682, 19.058], [-4.502, 4.672, 19.062], [-1.907, 4.089, 19.404], [0.697, 3.519, 19.734], [-1.353, 1.504, 19.738], [-4.817, 7.041, 20.155], [-4.228, 2.4, 21.011], [-3.238, 5.431, 21.344], [-6.653, 4.859, 21.616], [1.937, 4.263, 22.024], [-1.139, 3.327, 22.203], [-4.439, 6.637, 23.334]]}, "structure_relaxed_in_r2scan": {"lattice_angstrom": [[4.014, 4.014, 0.0], [-8.028, 4.014, 0.0], [4.064, 0.117, 38.792]], "species": ["Rh", "Rh", "Rh", "Rh", "Rh", "La", "La", "La", "As", "As", "As", "Al", "Al", "Al", "As", "As", "As", "Al", "Al", "Al", "As", "As", "As", "Al", "Al", "Al", "As", "As", "As", "Al", "Al", "Al", "As", "As", "As", "Al", "Al", "Al", "As", "As", "As", "Al", "Al", "Al", "As", "As", "As", "Al", "Al", "Al", "As", "As", "As", "Al", "Al", "Al", "As", "As", "As", "La", "La", "La", "Rh", "Rh", "Rh", "Rh", "Rh", "Rh", "La", "Rh", "La", "Rh", "La", "Rh", "Rh", "Rh", "Rh", "Rh", "Rh", "Rh", "La", "Rh", "La", "Rh", "La", "Rh"], "cartesian_positions_angstrom": [[-0.05, 0.036, -15.285], [-6.045, 6.056, -15.259], [-3.516, 5.541, -14.731], [-3.005, 2.838, -14.702], [-0.821, 5.04, -14.691], [1.953, 4.051, -13.251], [-6.019, 4.003, -13.02], [-1.991, 3.984, -12.481], [-4.045, 6.084, -11.512], [0.044, 1.939, -11.48], [-0.007, 6.02, -11.39], [-6.018, 6.022, -9.982], [-1.962, 1.918, -9.919], [-2.05, 6.071, -9.908], [-2.007, 3.996, -8.559], [-6.019, 4.045, -8.506], [2.011, 3.966, -8.497], [-0.012, 4.012, -7.109], [-4.001, 4.0, -7.109], [0.005, -0.005, -7.085], [-4.008, 6.007, -5.68], [-0.005, 2.009, -5.679], [-4.014, 2.0, -5.681], [-2.007, 2.007, -4.257], [-2.007, 6.021, -4.257], [2.007, 2.007, -4.257], [-2.007, 4.014, -2.838], [-6.021, 4.014, -2.838], [2.007, 4.014, -2.838], [0.0, 0.0, -1.419], [0.0, 4.014, -1.419], [-4.014, 4.014, -1.419], [0.0, 2.007, 0.0], [-4.014, 2.007, 0.0], [-4.014, 6.021, 0.0], [-2.007, 6.021, 1.419], [2.007, 2.007, 1.419], [-2.007, 2.007, 1.419], [-6.021, 4.014, 2.838], [2.007, 4.014, 2.838], [-2.007, 4.014, 2.838], [0.0, 4.014, 4.257], [-4.014, 4.014, 4.257], [0.0, 0.0, 4.257], [-4.02, 2.012, 5.68], [-4.015, 6.019, 5.681], [0.009, 2.001, 5.677], [-2.003, 2.009, 7.084], [-2.014, 6.029, 7.107], [-6.015, 6.003, 7.11], [1.972, 4.015, 8.495], [-1.964, 4.012, 8.504], [-6.028, 4.006, 8.558], [-3.95, 3.963, 9.905], [3.937, 4.053, 9.92], [0.015, 4.011, 9.979], [-3.998, 6.004, 11.389], [-0.05, 2.046, 11.479], [-3.935, 1.97, 11.506], [-6.032, 4.019, 12.484], [-2.0, 4.008, 13.014], [2.068, 3.958, 13.25], [-4.901, 5.226, 14.657], [-3.115, 7.087, 14.728], [-4.422, 2.534, 14.74], [0.13, 4.024, 15.253], [-1.894, 2.023, 15.29], [0.659, 1.5, 15.707], [-2.661, 4.839, 16.528], [-5.558, 3.784, 16.783], [2.861, 3.329, 17.195], [-0.664, 2.821, 17.508], [-3.611, 1.769, 17.798], [1.033, 1.159, 18.382], [-2.573, 6.723, 19.069], [-4.524, 4.768, 19.082], [-1.921, 4.113, 19.395], [0.685, 3.455, 19.715], [-1.271, 1.501, 19.721], [-4.875, 7.062, 20.411], [-4.25, 2.436, 20.994], [-3.185, 5.392, 21.29], [-6.708, 4.889, 21.599], [1.745, 4.473, 22.008], [-1.187, 3.378, 22.262], [-4.512, 6.716, 23.09]]}}], "notes_on_the_results": {"notes": ["in cell 1 the two interfaces together are rich in the semiconductor's anions, as the search could choose among a face's endings and add atoms; a real contact with fewer to draw on could have another barrier", "a negative interface energy may mean that the two crystals gain by reacting, or may come from where a free chemical potential was put in its range. The barrier is that of the arrangements found, and another search could give a different one", "the search could add or remove atoms at the chemical potentials given, as if from a reservoir, and the interface energy includes what that gained; had the two crystals been their only source, with pure elements left over, the same cells would give 0.83 J/m², or less if those elements reacted in turn"]}, "run_times": ["structure search with the learned potential PET-MAD, 2 runs (86 to 150 atoms): 589 to 1,068 s each on 16 vCPUs (AMD EPYC).", "r²SCAN relaxation in our DFT code (86 atoms): 293 s on 16 vCPUs (Intel Xeon).", "r²SCAN single point in our DFT code (86 atoms): 431 s on 16 vCPUs (AMD EPYC)."]}